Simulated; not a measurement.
{"formula": "Co3B7O13Cl", "space_group": "R3c", "property": "electric field gradients and quadrupole couplings", "method": {"name": "r²SCAN+U (U = 2.3 eV on Co)", "program": "dft", "known_error": "In our tests on 74 crystals, none a known magnet or with a U, 83 quadrupole couplings lay typically 10% from the measured ones, but small ones can be far off, and in four salts with nearly degenerate d orbitals Fe's Mössbauer splittings were mostly 1.6 to 3 times too large."}, "notes": ["The gradients are for atoms at rest. Vzz is the tensor's principal value of largest size. A coupling is the size of eQVzz/h, for the isotope's tabulated quadrupole moment Q (Stone, IAEA, INDC(NDS)-0833, 2021). A site's number counts its element's sites in the structure's order.", "The gradients are those of the magnetic state, whose order, uneven filling of the orbitals or slight distortion can give a site a gradient or an asymmetry that the structure's symmetry forbids. Where it makes a site's atoms differ, the largest is given. An NQR line leaves out the hyperfine field of that order, which would split it.", "The remaining notes are on the crystal's structure and ground state.", "In our tests on oxides, the gap in r²SCAN with a U missed measured ones by 0.5 eV on average, and was about as often too wide as too narrow.", "r²SCAN+U can choose the wrong magnetic order, or give one to a crystal that really has none."], "caution": "The crystal's structure or ground state is in some doubt; see the notes after the results.", "values": {"sites": {"Co": {"Vzz_1e21_V_per_m2": 9.38, "asymmetry": 0.54, "isotope": "59Co", "quadrupole_coupling_size_MHz": 95.2, "highest_NQR_line_MHz": 19.8}, "B1": {"Vzz_1e21_V_per_m2": 2.68, "asymmetry": 0.0, "isotope": "11B", "quadrupole_coupling_size_MHz": 2.63, "highest_NQR_line_MHz": 1.31}, "B2": {"Vzz_1e21_V_per_m2": 0.42, "asymmetry": 0.35, "isotope": "11B", "quadrupole_coupling_size_MHz": 0.409, "highest_NQR_line_MHz": 0.209}, "B3": {"Vzz_1e21_V_per_m2": 0.66, "asymmetry": 0.12, "isotope": "11B", "quadrupole_coupling_size_MHz": 0.651, "highest_NQR_line_MHz": 0.326}, "O1": {"Vzz_1e21_V_per_m2": -10.4, "asymmetry": 0.0, "isotope": "17O", "quadrupole_coupling_size_MHz": 6.43, "highest_NQR_line_MHz": 1.93}, "O2": {"Vzz_1e21_V_per_m2": -8.1, "asymmetry": 0.72, "isotope": "17O", "quadrupole_coupling_size_MHz": 5.01, "highest_NQR_line_MHz": 1.39}, "O3": {"Vzz_1e21_V_per_m2": -9.52, "asymmetry": 0.44, "isotope": "17O", "quadrupole_coupling_size_MHz": 5.9, "highest_NQR_line_MHz": 1.71}, "O4": {"Vzz_1e21_V_per_m2": -9.96, "asymmetry": 0.6, "isotope": "17O", "quadrupole_coupling_size_MHz": 6.16, "highest_NQR_line_MHz": 1.74}, "O5": {"Vzz_1e21_V_per_m2": -10.1, "asymmetry": 0.49, "isotope": "17O", "quadrupole_coupling_size_MHz": 6.23, "highest_NQR_line_MHz": 1.79}, "Cl": {"Vzz_1e21_V_per_m2": -2.29, "asymmetry": 0.02, "Vzz_axis": "along c", "isotope": "35Cl", "quadrupole_coupling_size_MHz": 4.52, "highest_NQR_line_MHz": 2.26}}}, "structure": {"cell": {"a": 8.546, "c": 21.026}, "sites": [["Co", "18b", 0.0384, 0.5177, 0], ["B", "6a", 0, 0, 0.1085], ["B", "18b", 0.0037, 0.5017, 0.2564], ["B", "18b", 0.1019, 0.2043, 0.4783], ["O", "6a", 0, 0, 0.4956], ["O", "18b", 0.0002, 0.1601, 0.6115], ["O", "18b", 0.0229, 0.2212, 0.9191], ["O", "18b", 0.0259, 0.4377, 0.6949], ["O", "18b", 0.0709, 0.3759, 0.1372], ["Cl", "6a", 0, 0, 0.2736]], "relaxed_in": "r²SCAN+U (U = 2.3 eV on Co)", "starting_structure": "a calculated one from the Materials Project"}, "ground_state": {"method": "r²SCAN+U", "program": "dft", "energy_above_hull_meV_per_atom": 0, "magnetic_order": "antiferromagnetic"}, "notes_on_the_results": {"notes": ["Among the atoms of Cl, Vzz lies along 2 different directions.", "By Löwdin's projections, Cl's p orbital along the axis of Vzz holds 1.90 electrons, and the two across it 1.87 each on average. These counts move charge from anions to cations, so they compare only between sites with like neighbours, and to about 0.03 electron. In our tests an imbalance of under 0.2 electron followed the gradient poorly.", "The remaining notes are on the crystal's structure and ground state.", "The electrons with a U may settle in several states, and this is the lowest that a search found in this cell."]}, "run_times": {"this_property": ["r²SCAN+U single point with electric field gradients (48 atoms, 108 k-points, spin-polarised): 4.0 min on 16 vCPUs (AMD EPYC).", "r²SCAN+U single point (48 atoms, 108 k-points, spin-polarised): 3.5 min on 16 vCPUs (AMD EPYC).", "Together these used 2.0 vCPU-hours."]}}